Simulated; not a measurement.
{"formula": "YBO2Se", "space_group": "Cmc2_1", "property": "vacancy", "of": {"defect": "B vacancy", "charge": 0}, "method": {"name": "r²SCAN supercell, relaxed in a fixed cell", "program": "dft", "known_error": "In 25 pure metals the vacancy's energy was 0.3 eV from the measured one on average and up to 1.1 eV off, and five vacancies other than O's in compounds with a gap were 0.2 to 1.1 eV too low; no alloy or metallic compound was checked, and of magnetic compounds only two oxides, whose O vacancies were 0.3 and 0.9 eV too high."}, "notes": ["It is in a supercell of 60 atoms that repeats every 10.1 Å.", "In the compound the chemical potential of B is at most its element's, and wherever it is lower, the vacancy costs less by as much.", "Only the neutral defect was calculated, though in a crystal with a gap a charged one may cost less.", "The remaining notes are on the crystal's structure and ground state.", "The gap in r²SCAN is typically 20 to 30% too narrow, by our tests."], "caution": "Some of these results are doubtful; see the notes after them.", "structure": {"cell": {"a": 5.635, "b": 16.49, "c": 4.18}, "sites": [["Y", "4a", 0, 0.1805, 0], ["B", "4a", 0, 0.0403, 0.4118], ["O", "4a", 0, 0.0315, 0.0808], ["O", "4a", 0, 0.116, 0.5155], ["Se", "4a", 0, 0.31, 0.5076]], "relaxed_in": "r²SCAN", "starting_structure": "a calculated one from the Open Quantum Materials Database"}, "values": {"formation_energy_with_its_atom_put_in_its_element_eV": 6.56, "the_same_with_no_atom_moved_eV": 10.18, "element_as": "α-rhombohedral B (space group R-3m)", "change_of_net_moment_muB": null}, "ground_state": {"method": "r²SCAN", "program": "dft", "energy_above_hull_meV_per_atom": 0, "magnetic_order": "none"}, "notes_on_the_results": {"notes": ["Relaxing moves the nearest atoms: 3 O by 0.08 to 1.23 Å outwards. The distances that shorten by 0.4 Å or more, to under 3.6 Å, are 1 O–Se from 3.20 to 1.85 Å, 1 B–Y from 3.66 to 3.20 Å, 1 O–Y from 4.38 to 3.59 Å and 1 O–Se from 3.85 to 3.39 Å.", "It has no moment in this cell, where both spins share an odd number of electrons equally, though a lone vacancy would have at least one unpaired. The crystal's gap in r²SCAN is 2.77 eV, and the vacancy leaves 2.0 empty states in it, about 2.4 eV above the valence band, and 1.0 holes in the valence band or near it. Electrons or holes crowd the band of so small a cell, and an estimate of that, 0.12 eV, has been taken off the energy. Even so, the vacancy's energy can lie 0.5 eV from a lone one's.", "Many real oxides, nitrides and halides trap a hole on one or two anions beside a cation's vacancy, and a functional without exact exchange tends to spread it. So such a vacancy's empty levels may lie much deeper in the gap, and nothing here shows that it is a shallow acceptor.", "A learned potential (PET-OMat) gave DFT its first guess. It also pushed the atoms around this vacancy to look for other minima, and the lowest that it reached in that way led DFT to the same energy as another starting structure. From the undistorted crystal, DFT reached the same energy. Six further starting structures for DFT had a new bond between two of the vacancy's anions, or one anion moved into the empty site. Those gave no clearly lower form. Also relaxed: the same site from a starting structure with bonded anions, 1.72 eV higher (its largest move is O's 1.00 Å and its shortest new contact is O–O at 1.47 Å); the same site from a starting structure with bonded anions, 2.77 eV higher (its largest move is O's 0.94 Å and its shortest new contact is O–O at 1.47 Å); the same site from a starting structure with an anion in the empty site, 2.78 eV higher (its largest move is O's 0.94 Å and its shortest new contact is O–O at 1.47 Å); the same site from a starting structure with bonded anions, 3.05 eV higher."]}, "run_times": {"this_property": ["The learned potential PET-OMat, relaxations of a supercell with a vacancy (59 atoms, 1 defect position): 2.2 min on 16 vCPUs (AMD EPYC).", "r²SCAN relaxation in a fixed cell, 10 runs (8 k-points): from 29 s (59 atoms, 8 steps) to 94 s (59 atoms, 18 steps) on 16 vCPUs (AMD EPYC), summing to 9.2 min.", "r²SCAN single point, 20 runs (59 atoms): from 19 s (8 k-points) to 39 s (8 k-points, spin-polarised) on 16 vCPUs (AMD EPYC), summing to 11 min.", "r²SCAN single point, 2 runs (10 atoms): 11 s (48 k-points) and 15 s (108 k-points) on 4 vCPUs (AMD EPYC).", "r²SCAN single point (59 atoms, 8 k-points, spin-polarised): 3.3 min on 4 vCPUs (Intel Xeon).", "Together these used 6.1 vCPU-hours.", "Its runs, timed or not, include those on the perfect crystal, but not any shared ones behind its element's energy."]}}